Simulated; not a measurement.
{"formula": "La2Rh", "space_group": "Cmcm", "property": "plasma frequency and Fermi velocity", "method": {"name": "r²SCAN", "program": "The DFT code and BoltzTraP2 26.3.1", "known_error": "In our tests on 28 metals, its plasma frequencies missed the measured ones by 13% in the median and were mostly too high, most of all in the magnets Fe and FeSn, at 1.7 and 2.6 times the measured."}, "notes": ["BoltzTraP2 interpolated the bands from 1400 irreducible k-points. The sums over the Fermi surface are at 300 K, without spin–orbit coupling. The plasma frequency is Drude's, unscreened. All electrons are taken to have one mean free path λ, which isn't calculated. Correlations that make electrons heavier are left out."], "caution": "The crystal's structure or ground state is in some doubt; see the notes after the results.", "values": {"plasma_frequency_eV": 3.41, "rms_fermi_velocity_1e5_m_per_s": 3.72, "resistivity_times_mean_free_path_1e-16_ohm_m2": 17.1, "lowest_plasma_frequency_eV": 2.95, "highest_plasma_frequency_eV": 3.92, "resistivity_times_mean_free_path_along_best_axis_1e-16_ohm_m2": 13.3, "resistivity_times_mean_free_path_along_worst_axis_1e-16_ohm_m2": 24.2}, "structure": {"cell": {"a": 3.95, "b": 12.622, "c": 7.03}, "sites": [["La", "4a", 0, 0, 0], ["La", "4c", 0, 0.2752, 0.25], ["Rh", "4c", 0, 0.6227, 0.25]], "relaxed_in": "r²SCAN", "starting_structure": "a calculated one from the Alexandria database"}, "ground_state": {"method": "r²SCAN", "program": "dft", "energy_above_hull_meV_per_atom": 35, "magnetic_order": "none"}, "notes_on_the_results": {"notes": ["The plasma frequency is 3.92 eV along a, 3.28 along c and 2.95 along b, with a root mean square of 3.41. On their own k-mesh, these sums have 0.94 states per eV and atom at the Fermi level.", "The resistivity times λ is 13.3 × 10⁻¹⁶ Ω m² along a, 17.1 along c and 24.2 along b, with a harmonic mean of 17.1.", "The remaining notes are on the crystal's structure and ground state.", "Another structure of this formula, one from Alexandria in space group R-3m, lies 19 meV per atom below the crystal."]}, "run_times": {"this_property": ["r²SCAN single point with band energies (6 atoms, 240 k-points, bands at 88 k-points): 25 s on 4 vCPUs (Intel Xeon).", "r²SCAN single point with band energies, 6 runs (6 atoms, 240 k-points): from 5 s (bands at 220 k-points) to 45 s (bands at 1,400 k-points) on 16 vCPUs, summing to 1.9 min.", "BoltzTraP2, band interpolation and Boltzmann transport, 4 runs (6 atoms, 6 bands): from 3 s (88 irreducible k-points) to 14 s (1,400 irreducible k-points) on 4 vCPUs (AMD EPYC), summing to 26 s.", "Together these used 34 vCPU-minutes."]}}